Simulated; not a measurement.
{"formula": "PdCuAuIn", "space_group": "F-43m", "property": "Bader charges", "method": {"name": "r²SCAN, with Bader's analysis of the density", "program": "our DFT code", "known_error": "In our tests on over 100 crystals, our DFT code's and VASP's mean charges of an element differed by 0.01 e in the median, and by about 0.3 e at most, in perchlorates, where our DFT code's match a calculation with all the electrons."}, "notes": ["A Bader charge is not an oxidation state: in a salt it's usually smaller, and in an alloy it also counts how the atoms share the space.", "Our own script averages the atoms' charges, and gives any maximum of the density on a bond between two like atoms of a non-metal or metalloid to those atoms.", "Electrons between the atoms, as in an electride, count as an atom's unless the density has a maximum there.", "The values leave out spin–orbit coupling."], "values": {"mean_charges_e": {"Pd": -0.42, "Cu": 0.25, "Au": -0.66, "In": 0.82}, "mean_basin_volumes_Å3": {"Pd": 17.4, "Cu": 12.2, "Au": 19.9, "In": 14.8}}, "structure": {"cell": {"a": 6.361}, "sites": [["Pd", "4a", 0, 0, 0], ["Cu", "4c", 0.25, 0.25, 0.25], ["Au", "4b", 0.5, 0.5, 0.5], ["In", "4d", 0.75, 0.75, 0.75]], "relaxed_in": "r²SCAN", "starting_structure": "a calculated one from the Alexandria database"}, "ground_state": {"method": "r²SCAN", "program": "our DFT code", "energy_above_hull_meV_per_atom": 53, "magnetic_order": "none"}, "run_times": {"this_property": ["Our DFT code, r²SCAN single point with Bader charges (4 atoms, 15×15×15 k-mesh): 24 s on 4 vCPUs (Intel Xeon)."]}}